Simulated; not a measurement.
{"formula": "LiLa2Ni4Si3", "space_group": "P-4m2", "property": "orbital make-up of the electronic states", "method": {"name": "r²SCAN, with Löwdin's projections of the states", "program": "our DFT code", "known_error": "In our tests on 61 crystals, our DFT code and VASP agreed within 0.05 eV on a centre and 1 point on a share nine times in ten, but another choice of orbitals often changes a share by 10 to 60% of itself, and typically moves a centre by 0.1 eV, or by 0.3 for an early metal's d and 0.7 for a metal's p."}, "notes": ["Our DFT code projects the states on free atoms' orbitals, made orthogonal by Löwdin's method, and our own script averages over energy, so counts and shares are approximate.", "A shell's centre is the mean energy of the middle 80% of its filled states, over all its element's atoms, and its marks are the means around their 10% and 90% points. Its count includes its share of the bonds, so a formally empty shell has one too.", "Energies are from the Fermi level, and states are counted down to −12 eV, or −17 for La 5d and Si 3p. A shell may have gaps between its marks, so its centre is a mean and needn't be a level. Weight in a distant band can pull a mark far out, and the centre too.", "Densities of states are of both spins, and are converged to about 5%, except beside narrow peaks and in dips. Those at the Fermi level are averaged over about 0.1 eV, so beside a steep edge they take in its tail.", "The rest of the states lies in shells that aren't named, such as most elements' outer s, or in no orbital, as between the atoms. Most metals' empty p shells aren't projected on, so their neighbours' counts and shares take in part of that weight.", "The d shell of La is wide enough to take in part of the neighbours' states, so its weight in the filled states and at the Fermi level can be too high.", "The f shell of La is empty in the free atom, so its count is mixed in from other states, and its weight in the filled states and at the Fermi level depends much on the projection."], "values": {"filled_shells": {"La 5d": {"electrons_per_atom": 2.4, "centre_eV": -2.66, "lower_mark_eV": -7.3, "upper_mark_eV": -0.3}, "La 4f": {"electrons_per_atom": 0.2, "centre_eV": -1.8, "lower_mark_eV": -4.5, "upper_mark_eV": -0.2}, "Ni 3d": {"electrons_per_atom": 8.9, "centre_eV": -1.98, "lower_mark_eV": -3.2, "upper_mark_eV": -0.9}, "Si 3p": {"electrons_per_atom": 3.1, "centre_eV": -3.0, "lower_mark_eV": -5.6, "upper_mark_eV": -0.5}}, "states_at_the_fermi_level_per_eV_per_atom": 0.71, "mean_states_per_eV_per_atom_in_ranges_from_the_fermi_level": {"−1.5 to 0 eV": 0.77, "−0.3 to 0 eV": 0.74, "0 to 0.3 eV": 0.57, "0 to 1.5 eV": 0.48}, "shares_at_the_fermi_level_percent": {"Ni 3d": 37, "Si 3p": 24, "La 5d": 22, "La 4f": 3, "the rest": 14}, "states_at_the_fermi_level_per_eV_per_atom_of_its_element": {"La 5d": 0.79, "La 4f": 0.1, "Ni 3d": 0.65, "Si 3p": 0.58}}, "structure": {"cell": {"a": 4.099, "c": 9.611}, "sites": [["Li", "1a", 0, 0, 0], ["La", "2g", 0, 0.5, 0.2499], ["Ni", "1c", 0.5, 0.5, 0.5], ["Ni", "1d", 0, 0, 0.5], ["Ni", "2g", 0, 0.5, 0.8686], ["Si", "1b", 0.5, 0.5, 0], ["Si", "2g", 0, 0.5, 0.6212]], "relaxed_in": "r²SCAN", "starting_structure": "a calculated one from the Alexandria database"}, "ground_state": {"method": "r²SCAN", "program": "our DFT code", "energy_above_hull_meV_per_atom": 18, "magnetic_order": "none"}, "notes_on_the_results": {"notes": ["Within 1.5 eV of the Fermi level the density of states, per eV and atom and averaged over about 0.1 eV, is highest (2.01) at the lower end of that range. Within 1.5 eV of the Fermi level it is lowest (0.32) at +0.65 eV."]}, "run_times": {"this_property": ["Our DFT code, r²SCAN single point with density of states (10 atoms, 324 k-points, 1,792-point k-mesh for the density of states): 47 s on 16 vCPUs (Intel Xeon)."]}}